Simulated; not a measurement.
{"formula": "TlVO3", "space_group": "Pbcm", "property": "dielectric response", "method": {"name": "r²SCAN perturbation theory, at 0 K", "program": "dft"}, "notes": ["The indices and the reflectance, at normal incidence, hold well below the gap and above the vibrations, and the polarisability is by Clausius and Mossotti's relation. A single permittivity is a mean over directions, and the single index and the reflectance follow from the mean electronic permittivity. The principal indices are listed lowest first, and the birefringence is their spread.", "Tensors have x along a and y in the plane of a and b, and a Born tensor is that of the atom at its site's listed position, with a row for each direction of the field. An element's sites are numbered in the structure's order.", "The listed frequencies are harmonic, at Γ and transverse, with each degenerate set given once. Stability away from Γ wasn't calculated.", "The values leave out spin–orbit coupling.", "The remaining notes are on the crystal's structure and ground state.", "In our tests on thirteen oxides of pentavalent V, the gap in r²SCAN was from 13% narrower than the measured one to 30% wider, and more often wider."], "caution": "Some of these results are doubtful; see the notes after them.", "structure": {"cell": {"a": 5.226, "b": 11.092, "c": 5.749}, "sites": [["Tl", "4d", 0.0662, 0.0968, 0.25], ["V", "4d", 0.4658, 0.8342, 0.25], ["O", "4c", 0.4255, 0.25, 0], ["O", "4d", 0.1507, 0.8445, 0.25], ["O", "4d", 0.4116, 0.4697, 0.25]], "relaxed_in": "r²SCAN", "starting_structure": "a calculated one from the Materials Project"}, "values": {"static_permittivity": null, "electronic_permittivity": 4.29, "ionic_permittivity": null, "refractive_index": 2.07, "principal_refractive_indices": [2.05, 2.055, 2.109], "birefringence": 0.059, "reflectance_below_the_gap": 0.122, "electronic_polarisability_Å3_per_formula_unit": 10.4, "static_permittivity_tensor": null, "electronic_permittivity_tensor": [[4.2, 0, 0], [0, 4.45, 0], [0, 0, 4.22]], "born_charges_e": [{"site": "Tl", "mean": 1.92, "tensor": [[2.05, -0.16, 0], [0.18, 2.21, 0], [0, 0, 1.49]]}, {"site": "V", "mean": 3.96, "tensor": [[3.64, 0.34, 0], [-0.23, 3.75, 0], [0, 0, 4.49]]}, {"site": "O1", "mean": -2.42, "tensor": [[-1.17, 0, 0], [0, -2.08, -1.59], [0, -1.83, -4.01]]}, {"site": "O2", "mean": -1.8, "tensor": [[-2.98, 0.06, 0], [0.24, -1.29, 0], [0, 0, -1.12]]}, {"site": "O3", "mean": -1.66, "tensor": [[-1.54, 1.07, 0], [1.04, -2.6, 0], [0, 0, -0.85]]}], "infrared_active_frequencies_cm-1": [27, 40, 60, 68, 78, 85, 98, 151, 205, 216, 233, 310, 331, 356, 372, 481, 680, 831, 894, 897, 933, 977], "permittivity_that_each_adds": null, "other_optical_frequencies_cm-1": [25, 30, 31, 32, 45, 48, 56, 57, 79, 83, 84, 88, 94, 111, 141, 168, 209, 227, 237, 240, 320, 322, 323, 338, 348, 373, 484, 523, 527, 680, 854, 907, 913, 955, 957], "highest_polar_longitudinal_frequency_cm-1": 982}, "ground_state": {"method": "r²SCAN", "program": "dft", "energy_above_hull_meV_per_atom": 2, "magnetic_order": "none"}, "notes_on_the_results": {"notes": ["The static permittivity is too unsure to count as a result. It rests on a polar vibration so soft, at 27 cm⁻¹, that a small error in the forces would change it by more than a fifth. As calculated, the static permittivity would be 15.4 along a, 18.0 along b and 35.0 along c, with a mean of 22.8. The polar vibrations' mean frequency, weighted by what each adds and taken over inverse squares, is only roughly 36 cm⁻¹.", "The lowest optical vibration's kinetic energy is 100% Tl, and the highest one's 77% O and 23% V.", "The structure's symmetry forbids piezoelectricity."], "on_the_method": {"known_error": "In our tests against measurements, in r²SCAN, electronic permittivities under 5, in transition metals' compounds, were typically 10% off (4 crystals)."}}, "run_times": {"this_property": ["r²SCAN DFPT Γ-point phonons, permittivity and Born charges with their ground state (20 atoms, 24 k-points, further k-points of its own for the field's response): 52 s on 16 vCPUs (AMD EPYC).", "r²SCAN DFPT Γ-point phonons with their ground state (20 atoms, 120 k-points): 98 s on 16 vCPUs (AMD EPYC).", "Together these used 40 vCPU-minutes."]}}